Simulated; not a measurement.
{"formula": "Sr3Al2HfO9", "space_group": "P-3m1", "property": "electric field gradients and quadrupole couplings", "method": {"name": "r²SCAN", "program": "dft", "known_error": "In our tests on 74 crystals, none a known magnet or with a U, 83 quadrupole couplings lay typically 10% from the measured ones, but small ones can be far off, and in four salts with nearly degenerate d orbitals Fe's Mössbauer splittings were mostly 1.6 to 3 times too large."}, "notes": ["The gradients are for atoms at rest. Vzz is the tensor's principal value of largest size. A coupling is the size of eQVzz/h, for the isotope's tabulated quadrupole moment Q (Stone, IAEA, INDC(NDS)-0833, 2021). A site's number counts its element's sites in the structure's order.", "Spin–orbit coupling is left out, which can move the gradients at and beside Hf. In our tests it moved some heavy elements' by next to nothing, and Bi's in Bi₂Se₃ by over half.", "The gradients are those of the magnetic state, whose order, uneven filling of the orbitals or slight distortion can give a site a gradient or an asymmetry that the structure's symmetry forbids. Where it makes a site's atoms differ, the largest is given. An NQR line leaves out the hyperfine field of that order, which would split it.", "The remaining notes are on the crystal's structure and ground state.", "r²SCAN can give a metal moments that are too large, or that the real one lacks, and can choose the wrong order."], "caution": "Some of these results are doubtful; see the notes after them.", "values": {"sites": {"Sr1": {"Vzz_1e21_V_per_m2": 0.11, "asymmetry": 0.0, "isotope": "87Sr", "quadrupole_coupling_size_MHz": 0.816, "highest_NQR_line_MHz": 0.136}, "Sr2": {"Vzz_1e21_V_per_m2": 0.06, "asymmetry": 0.0, "isotope": "87Sr", "quadrupole_coupling_size_MHz": 0.45, "highest_NQR_line_MHz": 0.075}, "Al": {"Vzz_1e21_V_per_m2": 0.16, "asymmetry": 0.0, "Vzz_axis": "along c", "isotope": "27Al", "quadrupole_coupling_size_MHz": 0.559, "highest_NQR_line_MHz": 0.168}, "Hf": {"Vzz_1e21_V_per_m2": -5.31, "asymmetry": 0.0, "isotope": "177Hf", "quadrupole_coupling_size_MHz": 433, "highest_NQR_line_MHz": 92.7}, "O1": {"Vzz_1e21_V_per_m2": -2.03, "asymmetry": 0.57, "isotope": "17O", "quadrupole_coupling_size_MHz": 1.25, "highest_NQR_line_MHz": 0.356}, "O2": {"Vzz_1e21_V_per_m2": -1.54, "asymmetry": 0.38, "isotope": "17O", "quadrupole_coupling_size_MHz": 0.953, "highest_NQR_line_MHz": 0.278}}}, "structure": {"cell": {"a": 5.522, "c": 6.77}, "sites": [["Sr", "1a", 0, 0, 0], ["Sr", "2d", "1/3", "2/3", 0.3246], ["Al", "2d", "1/3", "2/3", 0.8375], ["Hf", "1b", 0, 0, 0.5], ["O", "3e", 0.5, 0, 0], ["O", "6i", 0.1733, 0.8267, 0.6784]], "relaxed_in": "r²SCAN", "starting_structure": "a calculated one from the Alexandria database"}, "ground_state": {"method": "r²SCAN", "program": "dft", "energy_above_hull_meV_per_atom": 84, "magnetic_order": "ferromagnetic"}, "notes_on_the_results": {"notes": ["By Löwdin's projections, Al's p orbital along the axis of Vzz holds 0.44 electrons, and the two across it 0.44 each on average. These counts move charge from anions to cations, so they compare only between sites with like neighbours, and to about 0.03 electron. In our tests an imbalance of under 0.2 electron followed the gradient poorly.", "At Sr1, Sr2, Hf, O1 and O2, a coarser mesh of k-points may change the gradient by up to a quarter, or by 0.04 × 10²¹ V/m² where it is small.", "The remaining notes are on the crystal's structure and ground state.", "The ground state's Fermi level lies about 0.6 eV below a gap of about 5.2 eV, with 2 holes between them for every 15 atoms. The crystal's carriers and moments are those of holes in its anions' p bands. A functional without exact exchange spreads such holes too far, and so can a hybrid on the same symmetric structure. A real crystal would probably trap them, on single anions or in bonds between two, and not be a magnetic metal."]}, "run_times": {"this_property": ["r²SCAN single point with electric field gradients, 2 runs (15 atoms, spin-polarised): 18 s (486 k-points) and 36 s (1,152 k-points) on 16 vCPUs (AMD EPYC).", "r²SCAN single point (15 atoms, 486 k-points, spin-polarised): 25 s on 16 vCPUs (AMD EPYC).", "Together these used 21 vCPU-minutes."]}}